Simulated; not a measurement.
{"formula": "SbBO3", "space_group": "Cc", "property": "electronic permittivity and Born charges", "method": {"name": "HSE06 perturbation theory, with the ions held, on the structure from r²SCAN+rVV10", "program": "dft", "known_error": "In our tests of HSE06 on 19 crystals without moments, the electronic permittivity was typically 2% from the measured one, and at worst 35% too low."}, "notes": ["The indices and the reflectance, at normal incidence, hold well below the gap and above the vibrations, and the polarisability is by Clausius and Mossotti's relation. A single permittivity is a mean over directions, and the single index and the reflectance follow from the mean electronic permittivity. The principal indices are listed lowest first, and the birefringence is their spread.", "Tensors have x along a and y in the plane of a and b, and a Born tensor is that of the atom at its site's listed position, with a row for each direction of the field. An element's sites are numbered in the structure's order.", "The structure's stability wasn't tested in HSE06.", "The values leave out spin–orbit coupling.", "The remaining notes are on the crystal's structure and ground state.", "The gap in r²SCAN+rVV10 is typically 20 to 30% too narrow, by our tests."], "structure": {"cell": {"a": 4.904, "b": 8.783, "c": 6.389, "beta": 96.12}, "sites": [["Sb", "4a", 0, 0.1587, 0], ["B", "4a", 0.0065, 0.473, 0.8324], ["O", "4a", 0.0665, 0.3219, 0.7949], ["O", "4a", 0.1972, 0.4188, 0.2935], ["O", "4a", 0.2555, 0.0073, 0.894]], "relaxed_in": "r²SCAN+rVV10", "starting_structure": "a calculated one from the Alexandria database"}, "values": {"electronic_permittivity": 3.45, "refractive_index": 1.86, "principal_refractive_indices": [1.763, 1.892, 1.91], "birefringence": 0.147, "reflectance_below_the_gap": 0.09, "electronic_polarisability_Å3_per_formula_unit": 7.33, "electronic_permittivity_tensor": [[3.58, 0, 0.01], [0, 3.65, 0], [0.01, 0, 3.11]], "born_charges_e": [{"site": "Sb", "mean": 3.59, "tensor": [[3.59, -0.2, 0.16], [0, 3.68, -0.08], [0.1, -0.01, 3.5]]}, {"site": "B", "mean": 2.55, "tensor": [[3.4, 0.65, -0.71], [-0.27, 3.32, 0.32], [-0.33, 0.06, 0.93]]}, {"site": "O1", "mean": -2.04, "tensor": [[-1.41, -0.08, 0.38], [0.1, -3.17, 0.79], [0.26, 0.47, -1.54]]}, {"site": "O2", "mean": -2.05, "tensor": [[-2.56, 1.13, -0.63], [0.83, -2.05, 0.31], [-0.41, 0.15, -1.54]]}, {"site": "O3", "mean": -2.05, "tensor": [[-3.03, 0.99, 0.81], [1.17, -1.78, -0.75], [0.38, -0.45, -1.36]]}]}, "ground_state": {"method": "r²SCAN+rVV10", "program": "dft", "energy_above_hull_meV_per_atom": 93, "magnetic_order": "none"}, "notes_on_the_results": {"notes": ["Light that passes straight through the layers has indices of 1.892 and 1.910, which differ by 0.018.", "The remaining notes are on the crystal's structure and ground state.", "Another structure of this formula, one built by analogy with a form of BiBO₃, in space group P2_1/c, lies 59 meV per atom below the crystal."]}, "run_times": {"this_property": ["HSE06 single point (10 atoms, 18 k-points): 5 s on 16 vCPUs (AMD EPYC).", "HSE06 DFPT permittivity and Born charges with their ground state (10 atoms, 18 k-points, further k-points of its own for the field's response): 34 s on 16 vCPUs (Intel Xeon).", "Together these used 10 vCPU-minutes."]}}